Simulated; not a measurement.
{"formula": "Y4AgBiS8", "space_group": "R3m", "property": "piezoelectric response", "method": {"name": "r²SCAN+rVV10, from the Berry phases and stresses of strained cells, the Born charges and the vibrations at Γ, at 0 K, with the response to a field in r²SCAN", "program": "dft", "known_error": "In our tests of r²SCAN on three crystals like wurtzite, d₃₃ was 2 to 20% from the measured one, and a soft crystal's coefficients, or those whose electrons' and atoms' parts largely cancel, can be much further off."}, "notes": ["The coefficients are the independent ones of one domain, in Voigt's notation, with x along a and y in the plane of a and b. e is for a held strain, and d for a free crystal. Both change sign in the inverted crystal.", "The values leave out spin–orbit coupling.", "The remaining notes are on the crystal's structure and ground state.", "r²SCAN+rVV10 puts Cu's and Ag's filled d levels too high, so such a compound's gap is typically 0.6 to 1.1 eV too narrow, and can close.", "With spin–orbit coupling a gap in r²SCAN+rVV10 is usually too narrow, so it needn't be nearer the real one than the gap without."], "caution": "Some of these results are doubtful; see the notes after them.", "values": {"largest_longitudinal_e_C_per_m2": 0.37, "largest_longitudinal_d_pC_per_N": 4.4, "largest_shear_d_pC_per_N": 5.1, "size_of_hydrostatic_d_pC_per_N": 3.1, "largest_longitudinal_g_mV_m_per_N": 33.5, "largest_thickness_coupling_k2_percent": 1.0, "largest_shear_thickness_coupling_k2_percent": 0.4, "largest_clamped_film_e31f_C_per_m2": 0.08, "largest_harvesting_figure_GPa": 0.06, "e_C_per_m2": {"e15": 0.05, "e22": 0.04, "e31": 0.12, "e33": 0.37}, "d_pC_per_N": {"d15": 4.3, "d22": 1.4, "d31": -0.7, "d33": 4.4}, "elastic_constants_GPa": {"C11": 90.0, "C12": 49.8, "C13": 49.1, "C33": 98.1, "C44": 13.5, "C14": 4.3}}, "structure": {"cell": {"a": 7.982, "c": 19.795}, "sites": [["Ag", "3a", 0, 0, 0], ["Y", "3a", 0, 0, 0.2557], ["Y", "9b", 0.1708, 0.8292, 0.4626], ["Bi", "3a", 0, 0, 0.6383], ["S", "3a", 0, 0, 0.3885], ["S", "3a", 0, 0, 0.871], ["S", "9b", 0.1599, 0.8401, 0.7172], ["S", "9b", 0.1748, 0.8252, 0.2074]], "relaxed_in": "r²SCAN+rVV10", "starting_structure": "a calculated one from the Alexandria database"}, "ground_state": {"method": "r²SCAN+rVV10", "program": "dft", "energy_above_hull_meV_per_atom": 63, "magnetic_order": "none"}, "notes_on_the_results": {"notes": ["The longitudinal e is largest in size along c, at +0.37 C/m². Of that, −0.05 comes from the electrons with the atoms held, and +0.42 from the atoms' shifts, to which the vibration at 149 cm⁻¹ (66% S and 23% Bi, by kinetic energy) gives +0.38.", "A plate's most nearly longitudinal thickness vibration has a coupling k² of up to 1.0%, with the plate's normal along c. Along it, the static permittivity with the cell held is 14.8, and the stiffness against stretching is 98 GPa. A shear thickness vibration's k² is up to 0.4%, with the normal along (x, y, z) = (0.00, −0.80, 0.60). Its motion is along (x, y, z) = (0.00, 0.58, 0.81), with an e of 0.10 C/m² in size and a stiffness at zero field of 20.5 GPa. The static permittivity along that normal is 13.4.", "In a film that its substrate holds in the plane, the transverse coefficient e₃₁,f, which is the charge on its faces for a stretch in the plane, is up to 0.08 C/m² in size, with the film's normal along (x, y, z) = (0.00, 0.99, 0.11). With that normal, e₃₁,f is −0.08 C/m² for a stretch along (x, y, z) = (1.00, 0.00, 0.00), against −0.02 for one across that. Of the −0.08, +0.15 comes from the electrons with the atoms held, and −0.23 from the atoms' shifts, to which the vibration at 208 cm⁻¹ (72% S and 28% Y, by kinetic energy) gives −0.61. The harvesting figure e₃₁,f²/ε is up to 0.06 GPa, with the normal along (x, y, z) = (0.00, 1.00, 0.08), where the film's relative permittivity is 12.7.", "In size, the largest longitudinal d is 4.4 pC/N, along c. The largest voltage coefficient g of a plate with electrodes on its faces, which is d over the free crystal's permittivity, both along its normal, is 33.5 mV m/N, along c. The largest shear coefficient of any cut is 5.1 pC/N in size, with the field along (x, y, z) = (0.00, −0.89, 0.46), and the shear in a plane that contains the field. The hydrostatic coefficient, which is the polarisation that an equal pressure on all sides gives, is 3.1 pC/N in size. For a field along the polar axis, in whichever sense gives the larger result, the least of the three principal strain coefficients is −0.7 pC/N. That is no further from zero than its error of 0.8 pC/N, so its sign isn't settled."]}, "run_times": {"this_property": ["r²SCAN+rVV10 finite-difference Γ-point phonons with their ground state (14 atoms, 50 k-points): 2.8 min on 16 vCPUs (Intel Xeon).", "r²SCAN DFPT permittivity and Born charges with their ground state (14 atoms, 50 k-points, further k-points of its own for the field's response): 22 s on 16 vCPUs (AMD EPYC).", "r²SCAN+rVV10 single point with Berry-phase polarisation, 5 runs (14 atoms, 4×4×4 k-mesh): 14 to 22 s each on 4 vCPUs (AMD EPYC), summing to 97 s.", "Together these used 58 vCPU-minutes."]}}